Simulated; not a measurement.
{"step": "Al(CH3CH(CH2)CH3)3I* → Al(CH3CH(CH2)CH3)3* + I*", "abbreviations": {"CH3CH(CH2)CH3": "isobutyl, C4H9"}, "face": "η₂-CuAl(001)", "about": "Part of a network of reactions for the thermal atomic layer deposition of CuAl on itself. The slab was cut from the crystal at rev-vdW-DF2's lattice (a = 12.064, b = 4.085, c = 6.914 Å), and is 11.3 Å thick, with its lowest 70% of atoms held and Al and Cu outermost. That cell is monoclinic, with β = 124.9°. In rev-vdW-DF2 it had the lowest surface energy of 43 endings of 6 low-index faces that aren't polar, each in its smallest cell, at chemical potentials midway between those of the film's equilibria with its two neighbouring solids. In rev-vdW-DF2's tests of this slab with Cl, CO and an adatom, a finer k-mesh than the energies' moved an energy of adsorption by up to 0.02 eV (1.6%), a wider cell (where the site was the same) by 0.01 eV (1.1%), and more held layers by 0.05 eV (3.6%), where the percentages are of those energies' mean size. The film is taken to be this form of the crystal, though it may grow in another, or be amorphous.", "method": "Plane-wave PAW DFT in our DFT code. rev-vdW-DF2 made the structures and vibrations, from starts that learned potentials proposed, and r²SCAN+rVV10, optB88-vdW and RPBE are single points on those structures. optB88-vdW is close kin to rev-vdW-DF2, so their agreement shows little, and RPBE has no dispersion, so it binds large fragments too weakly. A star marks what is adsorbed. Each fragment is alone in its cell on a clean face, where a film that grows is crowded and rough. Energies are electronic, with no zero-point energy unless they say so. The slab is Al72Cu66, with its lowest 96 atoms held, in a cell of 1.48 nm² by 32.5 Å, with a dipole correction. Its k-mesh is 2×2 shifted for structures and 3×3 shifted for energies, which are extrapolated from a Gaussian smearing of 0.2 eV. Each energy had a search for lower electronic states. rev-vdW-DF2's also tested for a magnet, and the other methods have spin only where it found one. Wavenumbers are with the slab held still, so by the reduced mass the stretch of a bond to one of its atoms is too low, by up to about half where that atom is much the lighter. Reactants and products are each at their lowest found, and apart, from runs that aren't among those timed here. For a metal complex that any cycle doses, a whole silane, H2, O2, O3 and N2O, that is only among the forms in which it lands from the gas. Atoms count as bonded within 1.22 times the sum of their covalent radii plus 0.1 Å, and hollows of different stacking aren't told apart.", "search": "The learned potential PET-MAD began 18 scans and 40 guesses with the bonds half made, and refined the lowest, which it also tried at 24 other places. Another learned potential climbed from 32 copies of the lowest tops. DFT tried 5 of the lowest paths, and a lower one may exist. Moves between sites and conformers are taken to be faster than the step. One calculator jumped between all these structures, which is the likely cause of any warning on its trajectory's energy.", "known_errors": ["Against 15 barriers of small molecules on Ru, Rh, Ir and NiAl, derived from measurements (three are those of functionals that match molecular beams, one of them RPBE), the mean absolute error was 0.41 eV (46% of the mean size) in rev-vdW-DF2, 0.50 (55%) in r²SCAN+rVV10, 0.35 (39%) in optB88-vdW and 0.16 (18%) in RPBE. On average rev-vdW-DF2 put the 7 from the gas 0.56 eV (77%) too low, the 5 splittings on the surface 0.29 eV (31%) too low and the 3 recombinations 0.28 eV (22%) too high. In rev-vdW-DF2, 29 differences between them of over 0.2 eV (0.87 on average) were 58% off, and 86% had the right sign. So rev-vdW-DF2 missed our pass mark (0.2 eV and 25%, with differences under 50% off and 85% right in sign). RPBE met it. Trends between faces are barely tested. No measured case had a halogen, a precursor or a large ligand, or was on Mo or a silicide.", "In all 26 whole reactions that were checked against tabulated enthalpies (of metal halides, carbonyls and RuO₄), all four methods put the way from the gaseous precursor to the film too far uphill, by a mean 1.6 to 1.9 eV a molecule (47% to 57% of the mean size). Their spread doesn't show this error, and how it's shared among the steps is unknown.", "A random 162 steps were searched again on PET-MAD alone, about three times as hard and from another seed. In rev-vdW-DF2 its top was over 0.1 eV lower (about 14% of a typical barrier) in 24, and that much higher in 11. Only 10 of the lower ones were converged saddles that lead to the products, and those were at most 0.5 eV lower.", "As a test of the program alone, VASP made r²SCAN+rVV10 single points on the same structures for 1099 steps of smaller fragments without spin. Its barriers differed from our DFT code's by a mean 0.004 eV (0.6% of their mean size), and by at most 0.03."], "outcome": "The top is a saddle that was converged on DFT's forces, with a negative curvature along its mode. DFT relaxations from its two sides gave the structures before and after it. Those could stop at 0.05 eV/Å, so either may be a shelf and no true minimum.", "top_above_the_reactants_eV": {"rev-vdW-DF2": 0.24, "r²SCAN+rVV10": 0.35, "optB88-vdW": 0.18, "RPBE": 0.28, "range": "0.17 eV, 65% of their mean size (0.17 eV without RPBE)"}, "reaction_energy_eV": {"rev-vdW-DF2": -0.34, "r²SCAN+rVV10": -0.33, "optB88-vdW": -0.31, "RPBE": -0.14, "range": "0.20 eV, 71% of their mean size (0.03 eV without RPBE)", "signs": "agree"}, "rates": {"about": "By transition-state theory, at kT/h over the highest in free energy of the top and the two sides, with no tunnelling, diffusion or count of equivalent paths. Where two fragments meet, a constant is per site, and is to be multiplied by both coverages. The adsorbate's atoms vibrate harmonically on a rigid slab, with imaginary modes and those under 50 cm⁻¹ raised to that, which understates the entropy of what is loosely bound.", "°C": [200, 300, 400], "forward": {"rev-vdW-DF2_zero_point_change_to_the_top_eV": -0.02, "rev-vdW-DF2_prefactor_over_the_top_at_300_°C_per_s": "8.4e+12", "log10_rate_constant_per_s": {"rev-vdW-DF2": [10.5, 11.0, 11.3], "r²SCAN+rVV10": [9.3, 10.0, 10.4], "optB88-vdW": [11.2, 11.5, 11.7], "RPBE": [10.2, 10.7, 11.0], "range": [1.9, 1.5, 1.3], "range_without_RPBE": [1.9, 1.5, 1.3]}}, "backward": {"rev-vdW-DF2_zero_point_change_to_the_top_eV": -0.02, "rev-vdW-DF2_prefactor_over_the_top_at_300_°C_per_s": "6.9e+12", "log10_rate_constant_per_s": {"rev-vdW-DF2": [6.9, 7.9, 8.7], "r²SCAN+rVV10": [5.7, 7.0, 7.8], "optB88-vdW": [7.8, 8.7, 9.3], "RPBE": [8.6, 9.4, 9.9], "range": [2.9, 2.4, 2.1], "range_without_RPBE": [2.1, 1.7, 1.5]}}}, "in_rev-vdW-DF2": {"apart": {"Al(CH3CH(CH2)CH3)3I*": "C to 1 Al; I to 1 Al", "Al(CH3CH(CH2)CH3)3*": "Al to 1 Al and 1 Cu; C to 1 Al", "I*": "I to 2 Al"}, "along_the_path": {"before": {"eV_against_the_top_on_the_structures_mesh": -0.22, "parting_Al1–I41_Å": 2.93, "bonded": "I to 1 Al"}, "top": {"eV_against_the_top_on_the_structures_mesh": 0.0, "parting_Al1–I41_Å": 4.09, "bonded": "I to 2 Al"}, "after": {"eV_against_the_top_on_the_structures_mesh": -0.01, "parting_Al1–I41_Å": 4.57, "bonded": "I to 2 Al"}}, "at_the_top": {"bonds_to_the_slab_Å": {"I41–Al(s)": [2.73, 3.23]}, "own_bonds_Å": {"Al1–C2": 1.97, "C2–C5": 1.54, "C5–C7": 1.53, "C5–C11": 1.53, "Al1–C15": 2.01, "C15–C18": 1.53, "C18–C20": 1.53, "C18–C24": 1.53, "Al1–C28": 1.98, "C28–C31": 1.55, "C31–C33": 1.53, "C31–C37": 1.53}, "bader_charge_e": -0.84, "bader_charges_e": {"Al1": 2.21, "C2": -0.69, "C5": 0.08, "C7": 0.01, "C11": 0.02, "C15": -0.68, "C18": 0.08, "C20": 0.02, "C24": 0.02, "C28": -0.69, "C31": 0.09, "C33": 0.03, "C37": 0.01, "I41": -0.69}, "work_function_eV": {"clean": 4.1, "with_it": 4.0}, "largest_move_of_a_slab_atom_Å": 0.26, "wavenumbers_cm-1": "21i 27 30 34 38 42 53 54 55 68 70 72 87 89 97 108 123 135 168 193 218 235 238 241 251 265 272 303 342 358 364 375 382 400 420 470 530 582 617 646 678 722 786 798 808 886 892 896 926 927 935 937 943 947 958 989 996 998 1047 1056 1131 1141 1142 1158 1159 1162 1166 1182 1189 1247 1276 1299 1301 1308 1308 1340 1344 1347 1358 1362 1364 1379 1384 1390 1420 1422 1428 1430 1431 1434 1438 1443 1446 1447 1449 1452 2580 2796 2800 2851 2876 2886 2900 2902 2910 2912 2914 2916 2918 2924 2931 2962 2967 2969 2976 2978 2982 2982 2986 2988 2996 3000 3002", "structure_Å": "Al1 0.00 0.00 4.36; C2 -0.90 1.73 4.66; H3 -1.96 1.46 4.88; H4 -0.53 2.17 5.60; C5 -0.87 2.80 3.55; H6 -1.07 2.31 2.57; C7 -1.97 3.85 3.75; H8 -1.95 4.62 2.96; H9 -1.84 4.36 4.72; H10 -2.97 3.38 3.75; C11 0.50 3.48 3.47; H12 0.54 4.21 2.64; H13 0.72 4.03 4.40; H14 1.31 2.76 3.31; C15 1.22 -0.23 2.78; H16 0.67 -0.97 2.16; H17 1.19 0.75 2.24; C18 2.67 -0.69 2.94; H19 3.13 -0.70 1.91; C20 2.79 -2.12 3.46; H21 3.84 -2.46 3.44; H22 2.20 -2.82 2.84; H23 2.42 -2.21 4.49; C24 3.51 0.29 3.77; H25 3.46 1.30 3.34; H26 4.56 -0.02 3.80; H27 3.14 0.34 4.81; C28 -0.33 -1.48 5.63; H29 0.63 -1.99 5.86; H30 -0.67 -1.03 6.58; C31 -1.36 -2.56 5.20; H32 -2.32 -2.06 5.00; C33 -1.59 -3.58 6.33; H34 -1.92 -3.08 7.25; H35 -0.66 -4.12 6.56; H36 -2.35 -4.32 6.04; C37 -0.94 -3.28 3.92; H38 -1.68 -4.05 3.63; H39 0.04 -3.78 4.05; H40 -0.84 -2.59 3.06; I41 -3.61 -0.50 2.49; Al(s) -5.61 0.15 0.04; Al(s) -2.17 -0.75 0.19"}}, "notes": ["Whatever has over nine atoms other than H is in a wider cell than the rest. Each energy is taken against its own cell's clean slab."], "doubts": ["Some of these results are doubtful; see the notes after them."], "notes_on_the_results": {"doubts": ["Al(CH3CH(CH2)CH3)3* has a pose 0.20 eV lower in rev-vdW-DF2 that counts as broken, though its Al–C distance is only 2.77 Å, so its energy depends on where a bond is taken to end."]}, "run_times": ["a search for a fragment's poses with the learned potential PET-MAD (179 atoms): 2,064 s on 16 vCPUs (AMD EPYC).", "a search for a step's saddles with the learned potential PET-MAD (179 atoms): 4,280 s on 16 vCPUs (Intel Xeon).", "rev-vdW-DF2 search for a saddle and its ends in our DFT code, with the learned potential PET-MAD choosing the steps, 2 runs (179 atoms): 1,893 to 6,982 s each on 16 vCPUs (Intel Xeon).", "rev-vdW-DF2 relaxation of a slab in our DFT code (138 atoms): 83 s on 16 vCPUs (AMD EPYC).", "rev-vdW-DF2 single point on a slab in our DFT code, with a search for lower electronic states, 3 runs (138 to 179 atoms): 90 to 1,370 s each on 16 vCPUs (AMD EPYC, Intel Xeon).", "r²SCAN+rVV10 single point on a slab in our DFT code, with a search for lower electronic states, 2 runs (138 to 179 atoms): 339 to 772 s each on 16 vCPUs (AMD EPYC, Intel Xeon).", "optB88-vdW single point on a slab in our DFT code, with a search for lower electronic states, 2 runs (138 to 179 atoms): 152 to 180 s each on 16 vCPUs (AMD EPYC, Intel Xeon).", "RPBE single point on a slab in our DFT code, with a search for lower electronic states, 2 runs (138 to 179 atoms): 117 to 195 s each on 16 vCPUs (AMD EPYC, Intel Xeon).", "searches for saddles and their ends with a learned potential, and not DFT (179 atoms): 8 s on one shared H100.", "rev-vdW-DF2 force constants of an adsorbate by finite differences in our DFT code, 7 runs (179 atoms): 1,009 to 4,579 s each on 16 vCPUs (AMD EPYC, Intel Xeon)."]}